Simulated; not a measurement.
{"formula": "Ti4MnFe3", "space_group": "P4/mmm", "property": "magnetic ground state among collinear orders", "method": {"name": "r²SCAN", "program": "dft", "known_error": "On metals of V to Ni other than oxides and halides in our tests, it told rightly whether a magnet has a net moment or is an antiferromagnet in 82 of 96, made strong magnets' net moments 14% too large on average, and gave moments to 13 of 22 that have no magnetic order. Its competing phases and elements may have used any of our builds. Put on one zero, their energies agreed within 0.13 meV per atom in nine of ten, but about one magnetic run in fifty ended in another state."}, "notes": ["The moments are spins alone, and a site's is that within a sphere whose radius is about 0.4 of its atom's shortest bond.", "A label such as Ti1 counts that element's sites, in the structure's order.", "r²SCAN puts the magnetic metals Cr, Fe and Co too low in energy beside many of their compounds, so one that has been made can seem unstable, most of all where that element is among its competing phases.", "Plain r²SCAN's moments in the antiferromagnetic metals that we tested were about right where the measured ones are large, but 1 to 2 μB too high where those are about 2 μB or less. Plain r²SCAN also gives moments, small or large, to many metals that have no magnetic order."], "caution": "Some of these results are doubtful; see the notes after them.", "values": {"magnetic_order": "antiferromagnetic", "kind_of_order_is_decided_in_this_method": false, "net_moment_μB_per_formula_unit": 0.0, "site_moments_μB": {"Ti1": [0.36, -0.36], "Ti2": [0.07, -0.07], "Mn": [1.3, -1.3], "Fe2": [0.24, -0.24]}, "list_of_orders": [{"order": "the ground state's order (spins opposed in all of the Mn–Mn pairs at 11.83 Å)", "energy_meV_per_magnetic_atom": -2.3}, {"order": "parallel spins", "energy_meV_per_magnetic_atom": 0}, {"order": "no moments", "energy_meV_per_magnetic_atom": 59}]}, "structure": {"cell": {"a": 2.945, "c": 11.838}, "sites": [["Ti", "2g", 0, 0, 0.1268], ["Ti", "2g", 0, 0, 0.3756], ["Mn", "1c", 0.5, 0.5, 0], ["Fe", "1d", 0.5, 0.5, 0.5], ["Fe", "2h", 0.5, 0.5, 0.2533]], "relaxed_in": "r²SCAN", "starting_structure": "a calculated one from the Alexandria database"}, "ground_state": {"method": "r²SCAN", "program": "dft", "energy_above_hull_meV_per_atom": 8}, "notes_on_the_results": {"notes": ["By their coarse meshes of k-points, the list's energies can be several meV off.", "The magnetic order is undecided, since the lowest states are too close to rank with confidence. One of them has a net moment of 0.5 μB per formula unit, and the values are for another. Spins are parallel out to 11.78 Å, and opposed in all of the Mn–Mn pairs at 11.84 Å and in none at 12.14 Å. The spins form alternating (001) layers, 11.8 Å apart.", "This is the lowest state found from 19 collinear starts. The list's distances and energies, per Mn, are from rougher runs with fewer k-points, on the structure relaxed from parallel spins. With the two compared states relaxed and with the full k-points, this state lies 2.2 meV per Mn below parallel spins."]}}